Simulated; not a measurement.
{"formula": "C20H14O4", "space_group": "P-1", "property": "Bader charges", "method": {"name": "r²SCAN+rVV10, with Bader's analysis of the density", "program": "our DFT code", "known_error": "In our tests on over 100 crystals, our DFT code's and VASP's mean charges of an element differed by 0.01 e in the median, and by about 0.3 e at most, in perchlorates, where our DFT code's match a calculation with all the electrons."}, "notes": ["Sites are numbered by element in the order of the structure's list, and are given only where an element's atoms differ by 0.05 e or more.", "A Bader charge is not an oxidation state: in a salt it's usually smaller, and in an alloy it also counts how the atoms share the space.", "Our own script averages the atoms' charges, and gives any maximum of the density on a bond between two like atoms of a non-metal or metalloid to those atoms.", "The remaining notes are on the crystal's structure and ground state.", "In a crystal of molecules, the gap in r²SCAN+rVV10 was typically 35 to 45% narrower than by G₀W₀ in our tests."], "caution": "The crystal's structure or ground state is in some doubt; see the notes after the results.", "structure": {"cell": {"a": 7.427, "b": 7.882, "c": 12.426, "alpha": 77.15, "beta": 79.18, "gamma": 83.55}, "sites": [["C", "2i", 0.1208, 0.2964, 0.008], ["C", "2i", 0.1177, 0.2903, 0.8982], ["C", "2i", 0.041, 0.7826, 0.2422], ["C", "2i", 0.0329, 0.7707, 0.1313], ["C", "2i", 0.031, 0.7594, 0.9102], ["C", "2i", 0.1396, 0.6979, 0.5832], ["C", "2i", 0.1416, 0.7077, 0.4662], ["C", "2i", 0.2825, 0.3601, 0.0394], ["C", "2i", 0.1924, 0.8501, 0.3856], ["C", "2i", 0.1871, 0.8461, 0.2682], ["C", "2i", 0.1814, 0.8258, 0.0476], ["C", "2i", 0.2532, 0.9827, 0.5334], ["C", "2i", 0.2472, 0.9978, 0.4193], ["C", "2i", 0.1814, 0.8214, 0.9366], ["C", "2i", 0.3176, 0.1129, 0.5718], ["C", "2i", 0.3004, 0.1528, 0.3456], ["C", "2i", 0.3723, 0.2627, 0.4959], ["C", "2i", 0.3656, 0.2849, 0.3817], ["C", "2i", 0.3476, 0.8853, 0.1824], ["C", "2i", 0.4373, 0.4419, 0.2987], ["H", "2i", 0.0724, 0.261, 0.6926], ["H", "2i", 0.1027, 0.593, 0.4442], ["H", "2i", 0.0323, 0.751, 0.824], ["H", "2i", 0.2377, 0.4325, 0.1062], ["H", "2i", 0.2315, 0.3327, 0.8326], ["H", "2i", 0.3583, 0.4453, -0.0321], ["H", "2i", 0.3788, 0.251, 0.0681], ["H", "2i", 0.3304, 0.0929, 0.6592], ["H", "2i", 0.2942, 0.168, 0.2577], ["H", "2i", 0.297, 0.8672, 0.8734], ["H", "2i", 0.3393, 0.4995, 0.243], ["H", "2i", 0.4238, 0.3642, 0.5257], ["H", "2i", 0.434, 0.5947, 0.753], ["H", "2i", 0.4656, 0.5421, 0.34], ["O", "2i", 0.0937, 0.5758, 0.659], ["O", "2i", 0.1988, 0.8389, 0.6119], ["O", "2i", 0.3322, 0.8802, 0.0745], ["O", "2i", 0.5036, 0.0838, 0.8023]], "relaxed_in": "r²SCAN+rVV10", "starting_structure": "a measured one from the Crystallography Open Database"}, "values": {"mean_charges_e": {"C": 0.2, "H": 0.06, "O": -1.19}, "charges_of_unlike_sites_e": {"C1": 0.02, "C2": 0.0, "C3": -0.02, "C4": 0.03, "C5": -0.04, "C6": 1.52, "C7": -0.02, "C8": -0.01, "C9": 0.0, "C10": -0.01, "C11": 0.46, "C12": 0.47, "C13": 0.02, "C14": 0.01, "C15": 0.0, "C16": -0.01, "C17": -0.04, "C18": 0.02, "C19": 1.54, "C20": -0.01, "H1": 0.11, "H2": 0.1, "H3": 0.08, "H4": 0.02, "H5": 0.08, "H6": 0.02, "H7": 0.04, "H8": 0.11, "H9": 0.06, "H10": 0.11, "H11": 0.03, "H12": 0.04, "H13": 0.04, "H14": 0.02, "O1": -1.23, "O2": -1.17, "O3": -1.15, "O4": -1.23}, "mean_basin_volumes_Å3": {"C": 9.5, "H": 6.5, "O": 16.4}}, "ground_state": {"method": "r²SCAN+rVV10", "program": "our DFT code", "energy_above_hull_meV_per_atom": 202, "magnetic_order": "none"}, "notes_on_the_results": {"notes": ["The remaining notes are on the crystal's structure and ground state.", "The crystal's relaxation moved far from the starting structure.", "Its volume ends 10% smaller than in the measured structure from which it began. The calculation leaves out thermal and zero-point expansion."]}, "run_times": {"this_property": ["Our DFT code, r²SCAN+rVV10 single point with Bader charges (76 atoms, 72 k-points): 83 s on 16 vCPUs (Intel Xeon)."]}}